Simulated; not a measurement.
{"formula": "LaFe2Br8", "space_group": "Cm", "property": "magnetic ground state among collinear orders", "method": {"name": "r²SCAN+U+rVV10 (U = 2.5 eV on Fe)", "program": "dft", "known_error": "On oxides and halides with a U in our tests, it told rightly whether a magnet has a net moment or is an antiferromagnet in 158 of 184, missed measured ordered moments by 0.3 μB on average, and gave an order to 10 of 11 that really have none. Its competing phases and elements may have used any of our builds. Put on one zero, their energies agreed within 0.13 meV per atom in nine of ten, but about one magnetic run in fifty ended in another state."}, "notes": ["The moments are spins alone, and a site's is that within a sphere whose radius is about 0.4 of its atom's shortest bond.", "A label such as Fe1 counts that element's sites, in the structure's order.", "In our tests on five chlorides and bromides, the gap in r²SCAN with a U was up to 1.5 eV too narrow.", "With a U, an order of the d orbitals can distort a crystal far more than it really does."], "caution": "Some of these results are doubtful; see the notes after them.", "values": {"magnetic_order": "antiferromagnetic", "kind_of_order_is_decided_in_this_method": true, "net_moment_μB_per_formula_unit": 0.0, "site_moments_μB": {"Fe1": [3.5, -3.5], "Fe2": [3.85, -3.85], "Br4": [0.11, -0.11], "Br2": [0.05, -0.05], "Br3": [0.18, -0.18], "Br6": [0.12, -0.12]}, "list_of_orders": [{"order": "the ground state's order (spins opposed in all of the Fe1–Fe2 pairs at 4.72 Å, none at 5.37 Å and all at 6.42 Å)", "energy_meV_per_magnetic_atom": -7.3}, {"order": "spins opposed in none of the Fe1–Fe2 pairs at 4.72 Å, all at 5.37 Å and all at 6.42 Å", "energy_meV_per_magnetic_atom": -6.1}, {"order": "spins opposed in all of the Fe1–Fe2 pairs at 4.72 Å, all at 5.37 Å and all at 6.42 Å", "energy_meV_per_magnetic_atom": -5.2}, {"order": "spins opposed in half of the Fe1–Fe2 pairs at 4.72 Å, none at 5.37 Å and half at 6.42 Å", "energy_meV_per_magnetic_atom": -4.1}, {"order": "parallel spins", "energy_meV_per_magnetic_atom": 0}]}, "structure": {"cell": {"a": 13.937, "b": 7.876, "c": 6.675, "beta": 95.21}, "sites": [["La", "2a", 0, 0, 0], ["Fe", "2a", 0.184, 0, 0.6555], ["Fe", "2a", 0.8086, 0, 0.3871], ["Br", "2a", 0.171, 0, 0.2811], ["Br", "2a", 0.3449, 0, 0.794], ["Br", "2a", 0.6514, 0, 0.2523], ["Br", "2a", 0.8091, 0, 0.7441], ["Br", "4b", 0.0828, 0.2468, 0.7506], ["Br", "4b", 0.3974, 0.2641, 0.2755]], "relaxed_in": "r²SCAN+U+rVV10 (U = 2.5 eV on Fe)", "starting_structure": "a calculated one from the Alexandria database"}, "ground_state": {"method": "r²SCAN+U+rVV10", "program": "dft", "energy_above_hull_meV_per_atom": 126}, "notes_on_the_results": {"notes": ["By their coarse meshes of k-points, the list's energies can be several meV off.", "The crystal's relaxation began in space group C2/m with 11 atoms in the primitive cell, and didn't keep that symmetry.", "Spins are opposed in all of the Fe1–Fe2 pairs at 4.72 Å and in none at 5.37 Å. The spins form alternating (010) layers, 3.9 Å apart.", "This is the lowest state found from 18 collinear starts. The list's distances and energies, per Fe, are from rougher runs with fewer k-points, on the structure relaxed from parallel spins. With the two compared states relaxed and with the full k-points, this state lies 7.5 meV per Fe below parallel spins. The list leaves out further states, from −4.1 up.", "The electrons with a U may settle in several states, and this is the lowest that a search found in this cell. The orbitals with a U have less symmetry than the starting structure, and the atoms were free to follow."]}}